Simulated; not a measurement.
{"formula": "AgCo(SeO4)2", "space_group": "C2/m", "property": "Bader charges", "method": {"name": "r²SCAN+U (U = 2.3 eV on Co), with Bader's analysis of the density", "program": "our DFT code", "known_error": "In our tests on over 100 crystals, our DFT code's and VASP's mean charges of an element differed by 0.01 e in the median, and by about 0.3 e at most, in perchlorates, where our DFT code's match a calculation with all the electrons."}, "notes": ["Sites are numbered by element in the order of the structure's list, and are given only where an element's atoms differ by 0.05 e or more.", "A Bader charge is not an oxidation state: in a salt it's usually smaller, and in an alloy it also counts how the atoms share the space.", "Our own script averages the atoms' charges, and gives any maximum of the density on a bond between two like atoms of a non-metal or metalloid to those atoms.", "The remaining notes are on the crystal's structure and ground state.", "r²SCAN+U can choose the wrong magnetic order, or give one to a crystal that really has none."], "caution": "The crystal's structure or ground state is in some doubt; see the notes after the results.", "values": {"mean_charges_e": {"Ag": 1.14, "Co": 1.55, "Se": 2.96, "O": -1.08}, "charges_of_unlike_sites_e": {"O1": -1.09, "O2": -1.02, "O3": -1.1}, "mean_basin_volumes_Å3": {"Ag": 15.8, "Co": 8.9, "Se": 8.5, "O": 14.6}}, "structure": {"cell": {"a": 8.235, "b": 5.525, "c": 7.002, "beta": 92.13}, "sites": [["Ag", "2a", 0, 0, 0], ["Co", "2c", 0, 0, 0.5], ["Se", "4i", 0.3514, 0, 0.2698], ["O", "4i", 0.2392, 0, 0.4572], ["O", "4i", 0.2542, 0, 0.0595], ["O", "8j", 0.0306, 0.2556, 0.7232]], "relaxed_in": "r²SCAN+U (U = 2.3 eV on Co)", "starting_structure": "a calculated one, made by putting other elements into a structure from the Materials Project or the Crystallography Open Database and relaxing it with the learned potential PET-OMat"}, "ground_state": {"method": "r²SCAN+U", "program": "our DFT code", "energy_above_hull_meV_per_atom": 4, "magnetic_order": "antiferromagnetic"}, "notes_on_the_results": {"notes": ["The remaining notes are on the crystal's structure and ground state.", "The crystal has moments on Ag, which has no U, and in our tests on such compounds the gap in r²SCAN+U was typically a third of HSE06's."]}, "run_times": {"this_property": ["Our DFT code, r²SCAN+U single point with Bader charges (24 atoms, 120 k-points, spin-polarised): 47 s on 16 vCPUs (AMD EPYC)."]}}